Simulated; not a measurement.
{"formula": "Ca2NbVO6", "space_group": "P-1", "property": "orbital make-up of the electronic states", "method": {"name": "r²SCAN+U (U = 1 eV on V), with Löwdin's projections of the states", "program": "our DFT code", "known_error": "In our tests on eleven compounds of Cr to Ni, VASP's U, which acts on other orbitals than our DFT code's, gave the d states 1 to 9 points more of the valence edge, in one made the lowest empty state another band's, and moved the d states' centre up by up to 0.4 eV and the anion's p down by up to 0.6 in the five where those were compared, while another choice of orbitals often changes a share by 10 to 60% of itself."}, "notes": ["Our DFT code projects the states on free atoms' orbitals, made orthogonal by Löwdin's method, and our own script averages over energy, so counts and shares are approximate.", "A shell's centre is the mean energy of the middle 80% of its filled states, over all its element's atoms, and its marks are the means around their 10% and 90% points. Its count includes its share of the bonds, so a formally empty shell has one too.", "What a shell has below the lowest energy that is counted, as in the 2s bands of N, O and F, is left out, so its count can be short.", "Energies are from the valence-band top, and states are counted down to −12 eV. A shell may have gaps between its marks, so its centre is a mean and needn't be a level. Weight in a distant band can pull a mark far out, and the centre too.", "The U lowers the filled states of the shell that it acts on and raises the empty ones, so these figures depend on its size.", "The shares of the highest filled and the lowest empty state are means over any states that are degenerate with them. Those within 0.3 eV can differ, since a flatter band nearby can outweigh that state.", "The rest of the states lies in shells that aren't named, such as most elements' outer s, or in no orbital, as between the atoms. Most metals' empty p shells aren't projected on, so their neighbours' counts and shares take in part of that weight.", "The empty d shell of Ca is projected on for the shares, and not for the counts.", "The d shell of Ca is wide enough to take in part of the neighbours' states, so its weight in the filled states can be too high.", "The remaining notes are on the crystal's structure and ground state.", "In our tests on oxides, the gap in r²SCAN with a U missed measured ones by 0.5 eV on average, and was about as often too wide as too narrow.", "r²SCAN+U can choose the wrong magnetic order, or give one to a crystal that really has none.", "With a U, an order of the d orbitals can distort a crystal far more than it really does."], "caution": "The crystal's structure or ground state is in some doubt; see the notes after the results.", "structure": {"cell": {"a": 5.442, "b": 5.448, "c": 5.505, "alpha": 119.5, "beta": 119.34, "gamma": 90.31}, "sites": [["Ca", "2i", 0.2529, 0.733, 0.4871], ["Nb", "1a", 0, 0, 0], ["V", "1e", 0.5, 0.5, 0], ["O", "2i", 0.1954, 0.6938, 0.0004], ["O", "2i", 0.2606, 0.1562, 0.9167], ["O", "2i", 0.2939, 0.2917, 0.4913]], "relaxed_in": "r²SCAN+U (U = 1 eV on V)", "starting_structure": "a calculated one from the Alexandria database"}, "values": {"filled_shells": {"Nb 4d": {"electrons_per_atom": 2.6, "centre_eV": -5.58, "lower_mark_eV": -6.4, "upper_mark_eV": -3.4}, "V 3d": {"electrons_per_atom": 3.1, "centre_eV": -2.47, "lower_mark_eV": -5.9, "upper_mark_eV": -0.1}, "O 2p": {"electrons_per_atom": 5.1, "centre_eV": -4.07, "lower_mark_eV": -6.1, "upper_mark_eV": -2.5}}, "shares_within_0.3_eV_of_the_valence_band_top_percent": {"V 3d": 73, "O 2p": 20, "Nb 4d": 5, "Ca 3d": 1, "the rest": 1}, "shares_within_0.3_eV_of_the_conduction_band_bottom_percent": {"V 3d": 64, "Nb 4d": 28, "O 2p": 6, "Ca 3d": 1, "the rest": 1}, "shares_of_the_highest_filled_state_percent": {"V 3d": 75, "O 2p": 21, "Ca 3d": 2, "the rest": 2}, "shares_of_the_lowest_empty_state_percent": {"V 3d": 64, "Nb 4d": 32, "O 2p": 2, "Ca 3d": 1, "the rest": 1}}, "ground_state": {"method": "r²SCAN+U", "program": "our DFT code", "energy_above_hull_meV_per_atom": 17, "magnetic_order": "antiferromagnetic"}, "notes_on_the_results": {"notes": ["The remaining notes are on the crystal's structure and ground state.", "The crystal's relaxation began in space group C2/m with 10 atoms in the primitive cell, and didn't keep that symmetry.", "The crystal lies 17 meV per atom above another structure of this formula, one from Alexandria in space group P2_1/c.", "The electrons with a U may settle in several states, and this is the lowest that a search found in this cell."]}, "run_times": {"this_property": ["Our DFT code, r²SCAN+U single point with density of states, 2 runs (20 atoms, 144 k-points, 700-point k-mesh for the density of states, spin-polarised): 94 s to 1.9 min each on 16 vCPUs (AMD EPYC).", "Of these, the runs added for the analysis of the shells (methods run: r²SCAN+U) used 30 vCPU-minutes.", "Of these, the runs added for the analysis of the band edges (methods run: r²SCAN+U) used 25 vCPU-minutes.", "A calculation may also rest on runs that weren't added for it."]}}